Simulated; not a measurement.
{"formula": "Ti3Ni4Bi2Sb2", "space_group": "I-42m", "property": "Bader charges", "method": {"name": "r²SCAN, with Bader's analysis of the density", "program": "our DFT code", "known_error": "In our tests on over 100 crystals, our DFT code's and VASP's mean charges of an element differed by 0.01 e in the median, and by about 0.3 e at most, in perchlorates, where our DFT code's match a calculation with all the electrons."}, "notes": ["A Bader charge is not an oxidation state: in a salt it's usually smaller, and in an alloy it also counts how the atoms share the space.", "Our own script averages the atoms' charges, and gives any maximum of the density on a bond between two like atoms of a non-metal or metalloid to those atoms.", "The values leave out spin–orbit coupling."], "caution": "The crystal's structure or ground state is in some doubt; see the notes after the results.", "values": {"mean_charges_e": {"Ti": 1.39, "Ni": -0.75, "Bi": -0.32, "Sb": -0.26}, "mean_basin_volumes_Å3": {"Ti": 11.1, "Ni": 16.3, "Bi": 29.1, "Sb": 25.8}}, "structure": {"cell": {"a": 5.929, "c": 11.845}, "sites": [["Ti", "2a", 0, 0, 0], ["Ti", "4d", 0, 0.5, 0.25], ["Ni", "8i", 0.2351, 0.2351, 0.134], ["Bi", "4c", 0, 0.5, 0], ["Sb", "4e", 0, 0, 0.2635]], "relaxed_in": "r²SCAN", "starting_structure": "a calculated one from the Open Quantum Materials Database"}, "ground_state": {"method": "r²SCAN", "program": "our DFT code", "energy_above_hull_meV_per_atom": 0, "magnetic_order": "none"}, "notes_on_the_results": {"notes": ["The remaining notes are on the crystal's structure and ground state.", "Without spin–orbit coupling, a narrow gap in r²SCAN of a compound of Sb, Te, Hg or Tl can be too wide as well as too narrow."]}, "run_times": {"this_property": ["Our DFT code, r²SCAN single point with Bader charges (11 atoms, 200 k-points): 44 s on 4 vCPUs (AMD EPYC)."]}}